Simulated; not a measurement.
{"formula": "Ca2Ni3CuAs4", "space_group": "P-4m2", "property": "optical response and colour of a metal", "method": {"name": "r²SCAN", "program": "dft", "known_error": "In our tests on 21 metals, its reflectance near 633 nm missed the measured one by 4 percentage points in the median, but by 19 to 28 in copper, TiN and AuAl₂, and in an earlier test by 38 in VN."}, "notes": ["The spectrum is that of independent particles, without local fields or spin–orbit coupling. The free electrons' damping isn't calculated, but taken as 0.1 eV. The transitions between bands are smeared by 0.1 eV, and their lifetimes, which would smooth peaks and dips, are left out.", "A reflectance is a flat surface's at normal incidence, and the colour is that of its mirror reflection in daylight. They and ε are means over polarisations. The film is free-standing and has that mean ε, and the sunlight is AM1.5G. The sphere is far smaller than the wavelength, and a value for a range is a mean over photon energy. The dip is the lowest clear local minimum from 390 to 750 nm, and its place is only rough.", "The lowest plasmon is taken as the first energy at which ε₁ rises through zero with an ε₂ under 2, or under 5 if that zero is sharp. The strongest peak of energy loss can lie far higher. Over 8 eV ε₁ often grazes zero, so the plasmon can be many eV wide, and another zero could have counted. Its energy hasn't been tested against measurement."], "structure": {"cell": {"a": 4.136, "c": 9.632}, "sites": [["Ca", "2g", 0, 0.5, 0.2503], ["Ni", "1a", 0, 0, 0], ["Ni", "2g", 0, 0.5, 0.6195], ["Cu", "1b", 0.5, 0.5, 0], ["As", "1c", 0.5, 0.5, 0.5], ["As", "1d", 0, 0, 0.5], ["As", "2g", 0, 0.5, 0.8628]], "relaxed_in": "r²SCAN", "starting_structure": "a calculated one from the Alexandria database"}, "values": {"unscreened_plasma_energy_of_free_electrons_eV": 4.07, "least_unscreened_plasma_energy_over_polarisations_eV": 3.28, "polarisation_of_plasmon_and_onset": "across c", "lowest_plasmon_eV": 16.31, "interband_onset_eV": null, "reflectance_percent": {"450 nm": 29, "550 nm": 37, "633 nm": 56, "650 nm": 59}, "permittivity_at_633_nm": {"ε1": -5.1, "ε2": 7.5}, "dip_in_reflectance": {"wavelength_nm": 490, "reflectance_percent": 23}, "interband_ε2": {"0.5 eV": 67, "0.75 eV": 50, "1 eV": 37, "1.25 eV": 21, "1.5 eV": 13, "2 eV": 6.9, "3 eV": 10, "5 eV": 8.2}, "plasmonic_quality_−ε1/ε2_at_633_nm": 0.68, "colour_CIELAB": {"L*": 69, "a*": 17, "b*": 14, "C*": 21}, "sunlight_absorbed_by_an_opaque_piece_percent": 43, "daylight_through_a_10_nm_film_percent": 56, "width_of_hyperbolic_range_eV": 0.0, "absorption_of_a_small_sphere_in_water_um2_per_um3": {"400 to 700 nm": 24, "700 to 1350 nm": 6.7}, "mean_interband_ε2_from_800_to_2500_nm": 35}, "ground_state": {"method": "r²SCAN", "program": "dft", "energy_above_hull_meV_per_atom": 12, "magnetic_order": "none"}, "notes_on_the_results": {"notes": ["The free electrons' plasma energy is 4.07 eV (4.4 across c and 3.3 along c). The plasmon is given for light polarised across c, where the crystal conducts best. That polarisation's ε₁ first rises through zero at 2.35 eV, but with an ε₂ of 5.1 that is too damped to count as a plasmon. The lowest zero that is sharp, or has little loss, is the plasmon at 16.31 eV.", "Up to 8 eV, the mean ε₂ of the transitions between bands has local peaks of 11 at 4.4 eV and 8.7 at 6.9 eV. For light polarised across c, the ε₂ of the transitions between bands is already over 1 at 0.3 eV, the lowest energy that is looked at, so no onset is given. A clear window, in which it stays under 1 just above the plasmon, is looked for only where the plasmon lies under 5 eV.", "At 633 nm, depending on the polarisation, it reflects 57% across c and 54% along c, a contrast of 3 points.", "Between 0.5 and 5 eV, a small sphere of it in water absorbs with its most prominent peak at 2.20 eV, where its cross-section for each volume is 37 μm² per μm³ and ε is −2.1 + 6.1i for the polarisation that absorbs most. By 5 eV that cross-section has risen further, to 58. The sphere's plasmon needs ε₁ near −3.5 and a small ε₂.", "From 5.32 eV to 6.35 eV, ε₁ is negative for one polarisation and positive for another, and that is the widest of several such stretches. But to count as hyperbolic it has to be larger in size than ε₂ in both, and no such range is 0.05 eV wide. Within that stretch it comes nearest at 5.49 eV, where ε is −0.74 + 7.4i across c and 0.55 + 5.6i along c."]}, "run_times": {"this_property": ["r²SCAN single point with independent-particle optics (10 atoms, 384 k-points, 192-point k-mesh for the optics, 153 bands, k·p interpolation between the k-points): 91 s on 4 vCPUs (AMD EPYC)."]}}